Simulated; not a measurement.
{"formula": "Sr2Mg12Zn7", "space_group": "P-6", "property": "vacancy", "of": {"defect": "Zn vacancy", "site": ["Zn", "1e", "2/3", "1/3", 0], "charge": 0}, "method": {"name": "r²SCAN supercell, relaxed in a fixed cell", "program": "dft", "known_error": "In 25 pure metals the vacancy's energy was 0.3 eV from the measured one on average and up to 1.1 eV off; no alloy or metallic compound was checked, and of magnetic compounds only two oxides, whose O vacancies were 0.3 and 0.9 eV too high."}, "notes": ["It is in a supercell of 63 atoms that repeats every 11.2 Å.", "Its cell was run without spin, so no moment was looked for.", "In the compound the chemical potential of Zn is at most its element's, and wherever it is lower, the vacancy costs less by as much.", "An element's sites are numbered in the order in which the structure lists them."], "values": {"formation_energy_with_its_atom_put_in_its_element_eV": 0.28, "the_same_with_no_atom_moved_eV": 0.52, "element_as": "hcp Zn (space group P6_3/mmc)", "change_of_net_moment_muB": null}, "structure": {"cell": {"a": 11.196, "c": 4.252}, "sites": [["Sr", "1a", 0, 0, 0], ["Sr", "1d", "1/3", "2/3", 0.5], ["Mg", "3j", 0.0987, 0.3828, 0], ["Mg", "3j", 0.3885, 0.2112, 0], ["Mg", "3k", 0.0486, 0.7617, 0.5], ["Mg", "3k", 0.5434, 0.115, 0.5], ["Zn", "1e", "2/3", "1/3", 0], ["Zn", "3j", 0.0746, 0.6138, 0], ["Zn", "3k", 0.2491, 0.0399, 0.5]], "relaxed_in": "r²SCAN", "starting_structure": "a calculated one from the Alexandria database"}, "ground_state": {"method": "r²SCAN", "program": "dft", "energy_above_hull_meV_per_atom": 23, "magnetic_order": "none"}, "notes_on_the_results": {"notes": ["Of the sites that DFT relaxed, the cheapest is Zn1. The energy with no atom moved is rough, since it adds the gain by relaxing as found on the relaxation's coarser k-points.", "Relaxing moves the nearest atoms: 9 Mg by between 0.34 Å inwards and 0.20 Å outwards.", "The final run's finer k-points lowered the vacancy's energy by 0.10 eV, which is included. A learned potential (PET-OMat) gave DFT its first guesses, and found no other low minimum by pushing the atoms around this vacancy. From the undistorted crystal, DFT reached the same energy. Also relaxed: Zn2, 0.44 eV higher (its largest move is Mg's 0.13 Å); Zn3, 0.46 eV higher (its largest move is Mg's 0.12 Å). That comparison is only on the relaxation's coarser k-points."]}, "run_times": {"this_property": ["The learned potential PET-OMat, relaxations of a supercell with a vacancy (62 atoms, 3 defect positions): 68 s on 16 vCPUs (AMD EPYC).", "r²SCAN relaxation in a fixed cell, 5 runs (3×3×3 k-mesh): from 42 s (63 atoms, 4 steps) to 87 s (62 atoms, 4 steps) on 16 vCPUs (AMD EPYC), summing to 5.0 min.", "r²SCAN single point, 5 runs: from 21 s (21 atoms, 405 k-points) to 91 s (62 atoms, 135 k-points) on 16 vCPUs (AMD EPYC), summing to 3.8 min.", "r²SCAN single point (21 atoms, 81 k-points): 28 s on 4 vCPUs (AMD EPYC).", "Together these used 2.7 vCPU-hours.", "Its runs, timed or not, include those on the perfect crystal, but not any shared ones behind its element's energy."]}}